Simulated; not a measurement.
{"formula": "ZrCuSiAs", "space_group": "P4/nmm", "property": "optical response and colour of a metal", "method": {"name": "r²SCAN", "program": "dft", "known_error": "In our tests on 21 metals, its reflectance near 633 nm missed the measured one by 4 percentage points in the median, but by 19 to 28 in copper, TiN and AuAl₂, and in an earlier test by 38 in VN."}, "notes": ["The spectrum is that of independent particles, without local fields or spin–orbit coupling. The free electrons' damping isn't calculated, but taken as 0.1 eV. The transitions between bands are smeared by 0.1 eV, and their lifetimes, which would smooth peaks and dips, are left out.", "A reflectance is a flat surface's at normal incidence, and the colour is that of its mirror reflection in daylight. They and ε are means over polarisations. The film is free-standing and has that mean ε, and the sunlight is AM1.5G. The sphere is far smaller than the wavelength, and a value for a range is a mean over photon energy.", "r²SCAN puts the filled d bands of Cu too high, so any transitions from them begin too low, in a true metal by some tenths of an eV.", "The lowest plasmon is taken as the first energy at which ε₁ rises through zero with an ε₂ under 2, or under 5 if that zero is sharp. The strongest peak of energy loss can lie far higher. Over 8 eV ε₁ often grazes zero, so the plasmon can be many eV wide, and another zero could have counted. Its energy hasn't been tested against measurement."], "values": {"unscreened_plasma_energy_of_free_electrons_eV": 3.32, "least_unscreened_plasma_energy_over_polarisations_eV": 2.08, "polarisation_of_plasmon_and_onset": "across c", "lowest_plasmon_eV": 18.37, "interband_onset_eV": null, "reflectance_percent": {"450 nm": 44, "550 nm": 49, "633 nm": 48, "650 nm": 48}, "permittivity_at_633_nm": {"ε1": 8.0, "ε2": 19}, "interband_ε2": {"0.5 eV": 30, "0.75 eV": 30, "1 eV": 23, "1.25 eV": 21, "1.5 eV": 20, "2 eV": 18, "3 eV": 14, "5 eV": 13}, "colour_CIELAB": {"L*": 75, "a*": -3, "b*": 4, "C*": 5}, "sunlight_absorbed_by_an_opaque_piece_percent": 50, "daylight_through_a_10_nm_film_percent": 23, "width_of_hyperbolic_range_eV": 0.0, "absorption_of_a_small_sphere_in_water_um2_per_um3": {"400 to 700 nm": 12, "700 to 1350 nm": 5.0}, "mean_interband_ε2_from_800_to_2500_nm": 25}, "structure": {"origin_choice": 2, "cell": {"a": 3.65, "c": 9.707}, "sites": [["Zr", "2c", 0.25, 0.25, 0.2785], ["Cu", "2a", 0.75, 0.25, 0], ["Si", "2b", 0.75, 0.25, 0.5], ["As", "2c", 0.25, 0.25, 0.8245]], "relaxed_in": "r²SCAN", "starting_structure": "a calculated one from the Materials Project"}, "ground_state": {"method": "r²SCAN", "program": "dft", "energy_above_hull_meV_per_atom": 14, "magnetic_order": "none"}, "notes_on_the_results": {"notes": ["The free electrons' plasma energy is 3.32 eV (3.8 across c and 2.1 along c). The plasmon is given for light polarised across c, where the crystal conducts best. That polarisation's ε₁ first rises through zero at 1.02 eV, but with an ε₂ of 27 that is too damped to count as a plasmon. The lowest zero that is sharp, or has little loss, is the plasmon at 18.37 eV.", "Up to 8 eV, the mean ε₂ of the transitions between bands has a local peak of 32 at 0.6 eV. For light polarised across c, the ε₂ of the transitions between bands is already over 1 at 0.3 eV, the lowest energy that is looked at, so no onset is given. A clear window, in which it stays under 1 just above the plasmon, is looked for only where the plasmon lies under 5 eV.", "At 633 nm, depending on the polarisation, it reflects 47% across c and 50% along c, a contrast of 3 points.", "The absorption of a small sphere of it in water has no strong, clear peak between 0.5 and 5 eV, but rises to 42 μm² per μm³ by 5 eV. The sphere's plasmon needs ε₁ near −3.5 and a small ε₂.", "From 0.34 eV to 1.01 eV, ε₁ is negative for one polarisation and positive for another, and that is the widest of several such stretches. But to count as hyperbolic it has to be larger in size than ε₂ in both, and no such range is 0.05 eV wide. Within that stretch it comes nearest at 0.40 eV, where ε is −29 + 50i across c and 10 + 17i along c."]}, "run_times": {"this_property": ["r²SCAN single point with independent-particle optics (8 atoms, 432 k-points, 50 empty bands): 8.8 min on 4 vCPUs (AMD EPYC)."]}}